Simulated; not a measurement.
{"formula": "Lu2Ge2O7", "space_group": "P4_12_12", "property": "lattice thermal conductivity", "of": {"temperature_K": 300}, "method": {"name": "the phonons' Boltzmann equation with three-phonon, four-phonon and isotope scattering, and wave-like tunnelling between branches, on forces from r²SCAN", "program": "The DFT code, phono3py 4.13 and FourPhonon 1.3, with our own scripts for the force constants", "known_error": "In our test of r²SCAN near 300 K on 44 crystals that are bonded in three dimensions, it lay typically 13% above single crystals' measured values and 50% above polycrystals', and one in ten was off by a factor of 2."}, "notes": ["The conductivity is a mean over directions, for the perfect lattice as it is at 0 K, whether or not that survives to this temperature.", "The force constants were fitted to the forces in 36 randomly displaced supercells, with Born charges found by perturbation theory with r²SCAN.", "The strongest bonds set the cubic forces' share, which says little of a loosely held atom.", "The carriers' medians are weighted by the heat that each mode carries, and that of the free path needn't be the product of the other two. These medians follow whichever modes still carry the heat, so more scattering can raise them.", "Branches are counted from the lowest at each wavevector.", "The phonons' mesh has 75 wavevectors, and a listed mode's share of the heat is that of all its equivalent wavevectors together. The modes nearest Γ also stand for the longer waves that the mesh misses, so their shares, and those of the lowest frequencies, depend on the mesh.", "Tunnelling between branches is in the conductivity, and is left out of the shares of the heat and of the medians.", "The grains' walls are taken to scatter every phonon.", "Wavevectors q are in the reciprocal axes of the conventional cell.", "The remaining notes are on the crystal's structure and ground state.", "A real form can lie above another if it is made at high pressure or temperature. DFT can also misrank two forms, as r²SCAN puts rutile above anatase, and hcp Co above bcc.", "The gap in r²SCAN is typically 20 to 30% too narrow, by our tests."], "caution": "Some of these results are doubtful; see the notes after them.", "structure": {"cell": {"a": 6.726, "c": 12.235}, "sites": [["Lu", "8b", 0.1271, 0.3559, 0.1143], ["Ge", "8b", 0.101, 0.1496, 0.6322], ["O", "4a", 0.8045, 0.8045, 0], ["O", "8b", 0.0362, 0.0783, 0.871], ["O", "8b", 0.0646, 0.6624, 0.1793], ["O", "8b", 0.1429, 0.3216, 0.2938]], "relaxed_in": "r²SCAN", "starting_structure": "a calculated one from the Materials Project"}, "values": {"conductivity_W_per_m_K": 4.7, "conductivity_by_axis_W_per_m_K": null, "isotopically_pure_conductivity_W_per_m_K": 4.7, "conductivity_in_100_nm_grains_W_per_m_K": 3.0, "frequency_below_which_heat_is_carried_in_100_nm_grains_cm-1": {"50%": 62, "90%": 122}, "percent_of_heat_by_the_lowest_three_branches_in_100_nm_grains": 60, "lattice_thermal_diffusivity_mm2_per_s": 1.9, "isochoric_heat_capacity_MJ_per_m3_K": 2.46, "heat_carriers": {"median_free_path_nm": 52, "median_speed_km_per_s": 2.6, "median_lifetime_ps": 16, "percent_of_heat_capacity_that_carries_half_the_heat": 0.7}, "frequency_below_which_heat_is_carried_cm-1": {"50%": 54, "90%": 98}, "percent_of_heat_by_frequency_cm-1": {"0 to 40": 29, "40 to 60": 34, "60 to 80": 23, "80 to 100": 4, "100 to 120": 3, "120 to 140": 2, "over 140": 5}, "percent_of_heat_by_branch": {"1": 27, "2": 29, "3": 13, "4": 4, "5": 9, "6": 5, "7 to 132": 13}, "modes_that_carry_the_most_heat": [{"branch": 2, "at": "q = (1/5, 0, 0)", "equivalent_wavevectors": 4, "frequency_cm-1": 28, "speed_km_per_s": 2.6, "lifetime_ps": 69, "percent_of_heat": 8.7}, {"branch": 3, "at": "q = (1/5, 0, 0)", "equivalent_wavevectors": 4, "frequency_cm-1": 59, "speed_km_per_s": 4.9, "lifetime_ps": 16, "percent_of_heat": 7.0}, {"branch": 1, "at": "q = (1/5, 0, 1/3)", "equivalent_wavevectors": 8, "frequency_cm-1": 35, "speed_km_per_s": 2.4, "lifetime_ps": 35, "percent_of_heat": 6.3}, {"branch": 2, "at": "q = (1/5, 0, 1/3)", "equivalent_wavevectors": 8, "frequency_cm-1": 48, "speed_km_per_s": 3.3, "lifetime_ps": 18, "percent_of_heat": 6.0}, {"branch": 1, "at": "q = (1/5, 0, 0)", "equivalent_wavevectors": 4, "frequency_cm-1": 26, "speed_km_per_s": 2.6, "lifetime_ps": 45, "percent_of_heat": 5.4}, {"branch": 5, "at": "q = (1/5, 0, 1/3)", "equivalent_wavevectors": 8, "frequency_cm-1": 72, "speed_km_per_s": 4.2, "lifetime_ps": 8.8, "percent_of_heat": 4.6}, {"branch": 1, "at": "q = (1/5, 1/5, 1/3)", "equivalent_wavevectors": 8, "frequency_cm-1": 54, "speed_km_per_s": 2.9, "lifetime_ps": 18, "percent_of_heat": 4.1}, {"branch": 2, "at": "q = (1/5, 1/5, 1/3)", "equivalent_wavevectors": 8, "frequency_cm-1": 55, "speed_km_per_s": 3.1, "lifetime_ps": 16, "percent_of_heat": 4.0}], "heat_capacity_weighted_anharmonic_linewidth_percent_of_frequency": 1.9, "cubic_forces_at_classical_thermal_displacements_percent_of_harmonic": 14, "four_phonon_percent_of_heat_carrying_phonons_scattering": 8, "tunnelling_percent_of_conductivity": 10}, "ground_state": {"method": "r²SCAN", "program": "dft", "energy_above_hull_meV_per_atom": 18, "magnetic_order": "none"}, "notes_on_the_results": {"notes": ["The values by direction aren't settled, since the mesh of phonons is too coarse for them.", "The conductivity would be 8% higher without four-phonon scattering, and unchanged in the relaxation-time approximation.", "Our own correction for the longest sound waves, which phono3py's mesh samples poorly, gives 22% of the conductivity.", "Tunnelling isn't calculated again for the mean values without four-phonon scattering, with one isotope of each element and in grains, but is held at 0.46 W/(m K).", "By the fitted force constants, the lowest optical mode at Γ is 59 cm⁻¹, moving the atoms mostly perpendicular to c, with 68% of its kinetic energy on Lu, 17% on Ge and 14% on O; and the lowest mode of the waves that double the cell, at Z, is 35 cm⁻¹, moving the atoms mostly perpendicular to c, with 62% of its kinetic energy on Lu, 21% on Ge and 17% on O. Under 40 cm⁻¹ the fit can be off by tens of cm⁻¹, and can hide a weak instability.", "A separate calculation of its harmonic spectrum, by frozen waves, found no imaginary mode at its own wavevectors.", "The remaining notes are on the crystal's structure and ground state.", "The crystal lies 18 meV per atom above another structure of this formula, one built by analogy with a form of Ho₂Ge₂O₇, in space group Fd-3m."]}, "run_times": {"this_property": ["Drawing of randomly displaced supercells: 5 s on 4 vCPUs (AMD EPYC).", "r²SCAN single point, 40 runs: from 17 s (132 atoms, 2 k-points) to 2.4 min (220 atoms, 6 k-points) on 16 vCPUs, summing to 30 min.", "r²SCAN DFPT permittivity and Born charges with their ground state (44 atoms, 16 k-points, further k-points of its own for the field's response): 62 s on 16 vCPUs (AMD EPYC).", "phono3py and FourPhonon, phonon Boltzmann transport with three-phonon scattering and randomly sampled four-phonon processes, after a fit of force constants to given forces (44 atoms, 75 three-phonon q-points): 4.8 min on 16 vCPUs (AMD EPYC).", "Together these used 9.6 vCPU-hours."]}}